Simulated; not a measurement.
{"series": "Ions by the loss of OH2 from InClₙ(OH2), in the gas", "what_changes": "the number of Cl ligands, n", "about": "These values are gathered from the members' own records, and the series may have further members that aren't given here. A pair of members is compared in the methods that have both. The methods disagree on it if two put it in opposite orders, each by more than any stated margin, and it's otherwise too close to tell if one is within that margin. Signs are counted likewise. A percentage is null where the mean size is within the margin. Agreement between methods doesn't show that they're right.", "quantities": [{"quantity": "the threshold at 0 K of dissociative ionisation, in eV", "methods_and_checks": ["A threshold is the least energy that an electron has to bring for the parts at rest, with no barrier or resonance calculated, and a negative one means that the step gives out energy. Single points in PySCF, in a triple-zeta basis with diffuse functions (quadruple zeta for CCSD(T)), on ωB97X-D3(BJ) structures, with a shared spin–orbit shift and, unless the value is vertical, zero-point energy. A member may never have been made. Each ion has the lowest form that any start reached. Other isomers weren't searched for, and may lie lower. The check that follows covers only the members that are marked as within it. On 16 measured thresholds of dissociative ionisation (of halomethanes, three hydrides and three carbonyls), ωB97M-V is off by a mean of 0.25 eV (2.1%), which passes the limit of 3% that was set beforehand, as do its trends."], "members": [{"member": "e⁻ + In(OH2) → In⁺ + H2O + 2 e⁻", "ωB97M-V": 5.88, "PBE0-D3(BJ)": 5.96, "r²SCAN-D4": 6.07, "B2GP-PLYP-D3(BJ)": 5.86, "CCSD(T)": 5.86}, {"member": "e⁻ + InCl2(OH2) → InCl2⁺ + H2O + 2 e⁻", "ωB97M-V": 8.73, "PBE0-D3(BJ)": 8.73, "r²SCAN-D4": 8.9, "B2GP-PLYP-D3(BJ)": 8.72, "CCSD(T)": 8.73}, {"member": "e⁻ + InCl3(OH2) → InCl3⁺ + H2O + 2 e⁻", "ωB97M-V": 11.82, "PBE0-D3(BJ)": 11.59, "r²SCAN-D4": 11.6, "B2GP-PLYP-D3(BJ)": 11.79, "CCSD(T)": 11.91}], "agreement": {"margin": 0.05, "all methods": {"on_each_member's_sign": {"agree": 3, "disagree": 0}, "on_each_pair's_order": {"agree": 3, "disagree": 0}}, "PBE0-D3(BJ) against ωB97M-V": {"on_each_member's_sign": {"agree": 3, "disagree": 0}, "on_each_pair's_order": {"agree": 3, "disagree": 0}, "mean_difference": -0.05, "mean_absolute_difference_as_percent_of_the_mean_size": 1.2, "mean_absolute_difference_in_changes_between_members_as_percent_of_their_mean_size": 5.2}, "r²SCAN-D4 against ωB97M-V": {"on_each_member's_sign": {"agree": 3, "disagree": 0}, "on_each_pair's_order": {"agree": 3, "disagree": 0}, "mean_difference": 0.0467, "mean_absolute_difference_as_percent_of_the_mean_size": 2.2, "mean_absolute_difference_in_changes_between_members_as_percent_of_their_mean_size": 6.9}, "B2GP-PLYP-D3(BJ) against ωB97M-V": {"on_each_member's_sign": {"agree": 3, "disagree": 0}, "on_each_pair's_order": {"agree": 3, "disagree": 0}, "mean_difference": -0.02, "mean_absolute_difference_as_percent_of_the_mean_size": 0.2, "mean_absolute_difference_in_changes_between_members_as_percent_of_their_mean_size": 0.3}, "CCSD(T) against ωB97M-V": {"on_each_member's_sign": {"agree": 3, "disagree": 0}, "on_each_pair's_order": {"agree": 3, "disagree": 0}, "mean_difference": 0.0233, "mean_absolute_difference_as_percent_of_the_mean_size": 0.4, "mean_absolute_difference_in_changes_between_members_as_percent_of_their_mean_size": 1.9}}}, {"quantity": "the threshold at 0 K of dissociative attachment, with the electron on what remains, in eV", "methods_and_checks": ["A threshold is the least energy that an electron has to bring for the parts at rest, with no barrier or resonance calculated, and a negative one means that the step gives out energy. Single points in PySCF, in a triple-zeta basis with diffuse functions (quadruple zeta for CCSD(T)), on ωB97X-D3(BJ) structures, with a shared spin–orbit shift and, unless the value is vertical, zero-point energy. A member may never have been made. Each ion has the lowest form that any start reached. Other isomers weren't searched for, and may lie lower. Thresholds of attachment aren't checked against measurements."], "members": [{"member": "e⁻ + In(OH2) → In⁻ + H2O", "note": "One determinant may give only part of the spin–orbit lowering of the free In⁻, so thresholds that produce it may be too high.", "ωB97M-V": -0.12, "PBE0-D3(BJ)": -0.24, "r²SCAN-D4": -0.29, "B2GP-PLYP-D3(BJ)": -0.1, "CCSD(T)": -0.2}, {"member": "e⁻ + InCl2(OH2) → InCl2⁻ + H2O", "ωB97M-V": -2.67, "PBE0-D3(BJ)": -2.62, "r²SCAN-D4": -2.54, "B2GP-PLYP-D3(BJ)": -2.76, "CCSD(T)": -2.75}, {"member": "e⁻ + InCl3(OH2) → InCl3⁻ + H2O", "ωB97M-V": -1.61, "PBE0-D3(BJ)": -1.68, "r²SCAN-D4": -1.71, "B2GP-PLYP-D3(BJ)": -1.64, "CCSD(T)": -1.61}], "agreement": {"margin": 0.05, "all methods": {"on_each_member's_sign": {"agree": 3, "disagree": 0}, "on_each_pair's_order": {"agree": 3, "disagree": 0}}, "PBE0-D3(BJ) against ωB97M-V": {"on_each_member's_sign": {"agree": 3, "disagree": 0}, "on_each_pair's_order": {"agree": 3, "disagree": 0}, "mean_difference": -0.0467, "mean_absolute_difference_as_percent_of_the_mean_size": 5.5, "mean_absolute_difference_in_changes_between_members_as_percent_of_their_mean_size": 6.7}, "r²SCAN-D4 against ωB97M-V": {"on_each_member's_sign": {"agree": 3, "disagree": 0}, "on_each_pair's_order": {"agree": 3, "disagree": 0}, "mean_difference": -0.0467, "mean_absolute_difference_as_percent_of_the_mean_size": 9.1, "mean_absolute_difference_in_changes_between_members_as_percent_of_their_mean_size": 11.8}, "B2GP-PLYP-D3(BJ) against ωB97M-V": {"on_each_member's_sign": {"agree": 3, "disagree": 0}, "on_each_pair's_order": {"agree": 3, "disagree": 0}, "mean_difference": -0.0333, "mean_absolute_difference_as_percent_of_the_mean_size": 3.2, "mean_absolute_difference_in_changes_between_members_as_percent_of_their_mean_size": 4.3}, "CCSD(T) against ωB97M-V": {"on_each_member's_sign": {"agree": 3, "disagree": 0}, "on_each_pair's_order": {"agree": 3, "disagree": 0}, "mean_difference": -0.0533, "mean_absolute_difference_as_percent_of_the_mean_size": 3.6, "mean_absolute_difference_in_changes_between_members_as_percent_of_their_mean_size": 3.1}}}]}